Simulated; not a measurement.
{"formula": "KLaGeSe4", "space_group": "P2_1", "property": "dielectric response", "method": {"name": "r²SCAN perturbation theory for the field, and r²SCAN+rVV10 finite displacements for the vibrations, at 0 K", "program": "dft", "known_error": "In our tests against measurements, in r²SCAN, electronic permittivities of main-group and closed-shell compounds were typically 4% too high (65 crystals), and static ones under 20 were 4% off (85, mostly measured at room temperature)."}, "notes": ["The indices and the reflectance, at normal incidence, hold well below the gap and above the vibrations, and the polarisability is by Clausius and Mossotti's relation. A single permittivity is a mean over directions, and the single index and the reflectance follow from the mean electronic permittivity. The principal indices are listed lowest first, and the birefringence is their spread.", "Tensors have x along a and y in the plane of a and b, and a Born tensor is that of the atom at its site's listed position, with a row for each direction of the field. An element's sites are numbered in the structure's order.", "The listed frequencies are harmonic, at Γ and transverse, with each degenerate set given once. Stability away from Γ wasn't calculated.", "The static permittivity is for a cell that keeps its shape, so it leaves out any part from a piezoelectric strain.", "The remaining notes are on the crystal's structure and ground state.", "The gap in r²SCAN+rVV10 is typically 20 to 30% too narrow, by our tests."], "values": {"static_permittivity": 10.7, "electronic_permittivity": 5.34, "ionic_permittivity": 5.34, "refractive_index": 2.31, "principal_refractive_indices": [2.097, 2.407, 2.417], "birefringence": 0.321, "reflectance_below_the_gap": 0.157, "electronic_polarisability_Å3_per_formula_unit": 29.1, "static_permittivity_tensor": [[12.1, 0, 0], [0, 12.9, 0], [0, 0, 7.0]], "electronic_permittivity_tensor": [[5.84, 0, -0.07], [0, 5.79, 0], [-0.07, 0, 4.4]], "born_charges_e": [{"site": "K", "mean": 1.38, "tensor": [[1.19, 0.01, 0], [-0.01, 1.18, 0], [-0.1, -0.03, 1.77]]}, {"site": "La", "mean": 3.55, "tensor": [[4.65, 0.03, -0.16], [-0.03, 3.76, -0.08], [0.15, 0.19, 2.24]]}, {"site": "Ge", "mean": 2.17, "tensor": [[2.72, 0.02, -0.07], [-0.04, 2.3, 0.33], [-0.36, 0.02, 1.51]]}, {"site": "Se1", "mean": -1.86, "tensor": [[-2.3, 0.38, -0.13], [0.36, -1.84, -0.3], [-0.15, -0.14, -1.43]]}, {"site": "Se2", "mean": -1.77, "tensor": [[-2.44, 0.11, 0.12], [0.1, -1.08, 0.05], [0.33, 0.12, -1.79]]}, {"site": "Se3", "mean": -1.73, "tensor": [[-1.88, 0.14, 0.05], [-0.08, -2.16, 0.18], [0.06, 0.08, -1.16]]}, {"site": "Se4", "mean": -1.75, "tensor": [[-1.94, 0.09, 0.19], [-0.07, -2.16, 0.29], [0.08, 0.18, -1.15]]}], "infrared_active_frequencies_cm-1": [51, 54, 56, 59, 66, 68, 70, 72, 77, 79, 89, 91, 95, 99, 101, 104, 105, 111, 112, 120, 121, 123, 126, 128, 136, 140, 147, 154, 155, 162, 175, 216, 218, 272, 274, 283, 290, 301, 303], "permittivity_that_each_adds": [0.01, 0.69, 0.35, 0.07, 0.04, 0.15, 0.05, 0.03, 0.09, 0.0, 0.0, 0.03, 0.01, 0.03, 0.21, 0.06, 0.1, 0.0, 0.87, 0.02, 0.02, 0.17, 0.51, 0.47, 0.04, 0.13, 0.51, 0.01, 0.17, 0.0, 0.08, 0.0, 0.01, 0.15, 0.02, 0.02, 0.06, 0.15, 0.0], "other_optical_frequencies_cm-1": [], "highest_polar_longitudinal_frequency_cm-1": 315}, "structure": {"cell": {"a": 6.903, "b": 7.039, "c": 8.914, "beta": 107.88}, "sites": [["K", "2a", 0.2432, 0, 0.4375], ["La", "2a", 0.2673, 0.0075, 0.9447], ["Ge", "2a", 0.2837, 0.4773, 0.1867], ["Se", "2a", 0.0844, 0.4312, 0.9218], ["Se", "2a", 0.0863, 0.4733, 0.3558], ["Se", "2a", 0.4707, 0.7332, 0.7632], ["Se", "2a", 0.4889, 0.7506, 0.2236]], "relaxed_in": "r²SCAN+rVV10", "starting_structure": "a calculated one from the Materials Project"}, "ground_state": {"method": "r²SCAN+rVV10", "program": "dft", "energy_above_hull_meV_per_atom": 0, "magnetic_order": "none"}, "notes_on_the_results": {"notes": ["Of the 5.34 that the ions add to the mean permittivity, 0.87 comes from the vibration at 112 cm⁻¹ (kinetic energy 51% La, 38% Se and 10% Ge), 0.69 from that at 54 cm⁻¹ (61% Se and 24% La) and 0.51 from that at 126 cm⁻¹ (76% K and 23% Se). The polar vibrations' mean frequency, weighted by what each adds and taken over inverse squares, is 89 cm⁻¹.", "The lowest optical vibration's kinetic energy is 85% Se, and the highest one's 63% Ge and 35% Se."]}, "run_times": {"this_property": ["r²SCAN+rVV10 finite-difference Γ-point phonons with their ground state (14 atoms, 36 k-points): 3.6 min on 16 vCPUs (AMD EPYC).", "r²SCAN DFPT permittivity and Born charges with their ground state (14 atoms, 36 k-points, 100-point k-mesh for the density and further k-points of its own for the field's response): 5.6 min on 16 vCPUs (Intel Xeon).", "Together these used 2.5 vCPU-hours."]}}